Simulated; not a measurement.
{"material": "amorphous SiO₂/largely crystalline HfO₂ with an oxide layer of 50% Dy and 50% Sn", "family": "dipole layers between amorphous silica and largely crystalline hafnia", "design": {"dopant": "Sn", "codopant": "Dy", "share": 50}, "added_cations_1e14_per_cm2": {"Dy": 3.63, "Sn": 3.63}, "method": "Learned potentials made this structure. NEP89 quenched the two films, and PET-MAD relaxed them, and then, with every mass set to 25 u, melted the middle of the stack at 5000 K, held it at 3200 K for 4.5 ps, cooled it to 1400 K in 9 ps and then to 100 K, and relaxed it. r²SCAN in our DFT code at 500 eV (PAW, Γ point, dipole correction) then relaxed it for up to 12 steps, towards 0.12 eV/Å. Atoms tagged 0 stayed where the potentials put them, and those tagged 2 moved as one body. The undoped stacks' and crystalline oxides' values were calculated beforehand in our DFT code, with the same PAW files. A threshold shift is the vacuum step of a blank, which is the same stack with a layer of HfO₂, less this stack's. The learned potential is poor for open 4f shells, so it melted Y in place of Dy, and only the DFT relaxation tells the two apart. There Dy is trivalent, with its 4f electrons held in the core, so their levels are left out of the gap.", "check_against_measurements": "This method missed its check: for six elements, differences between mean shifts were 0.32 V off, where 0.25 was allowed and predicting no change gives 0.44. That supports a large change's direction, and not its size. The other quantities are unchecked. Measured with Dy alone, in other stacks: about −0.25 V from a 1 nm cap, of which an unknown share reached the interface (Van Elshocht et al., Journal of Vacuum Science and Technology B 27, 209, 2009). No measured shift was compared for Sn.", "limits": "There is no silicon channel, gate metal or fixed charge, and the layer was put at the interface by hand. The potentials have no explicit long-range electrostatics. PET-MAD's energies favour large dipoles more than r²SCAN's do, so it probably exaggerates differences between layers. The slab's free faces can set its gap. The melt's height is fixed by an assumed volume for each oxide, which the added thickness mostly repeats.", "note": "This is one small glass. Its step scatters from glass to glass by 0.6 to 1.2 V, depending on the layer, so only the mean of many is a prediction. A state's shares are as our DFT code divides it among the atoms, and another division would give other shares.", "caution": "Some of these results are doubtful; see the notes after them.", "zero_of_the_shifts": "The blank only adds HfO₂ to HfO₂, which should shift nothing, yet its vacuum step lies 0.26 ± 0.05 V from that of the stack with no layer, for an unknown cause. So the zero of these shifts is unsure by about that much, and those from the blank were mostly more negative than the measured ones. This layer's mean shift is negative from the blank and positive from the stack with no layer, so the calculation doesn't show which way it moves a threshold.", "threshold_shift_of_all_cells_V": {"mean": -0.231, "standard_error": 0.069, "cells": 121, "mean_from_the_stack_with_no_layer": 0.03}, "r2SCAN": {"vacuum_step_hafnia_less_silica_eV": -0.987, "slab_gap_eV": 3.359, "highest_filled_state_shares": {"Si": 0.0, "O": 0.95, "Hf": 0.04, "Sn": 0.0, "Dy": 0.01}, "lowest_empty_state_shares": {"Si": 0.04, "O": 0.6, "Hf": 0.02, "Sn": 0.31, "Dy": 0.03}, "threshold_shift_V": -0.879, "largest_force_left_eV_per_angstrom": 0.087, "dopants": {"Dy": {"effective_coordination_number": 5.33, "oxygen_bond_angstrom": 2.279, "share_of_its_oxygens_on_Si": 0.32, "share_of_its_oxygens_on_Hf": 0.53}, "Sn": {"effective_coordination_number": 4.85, "oxygen_bond_angstrom": 2.024, "share_of_its_oxygens_on_Si": 0.39, "share_of_its_oxygens_on_Hf": 0.33}}, "Si_O_Si_bridges": 44, "oxygens_on_one_Si": 8, "O_O_bonds": 0}, "structure_from_the_learned_potentials": {"cell_angstrom": [10.5, 10.5, 29.0], "elements": "Si O O O O Si O Si O O O O O O O O Si O O O O Si Si O Si Si Si Si O O O O O O O O O Si O O O Si Si O O O Si O Si Si Si Si O O Si O O O O O O O Si Si O O Si Si O Si O O O O O O O Hf O O O O O O Hf Hf Hf Hf Hf Hf Hf O O Hf Hf Hf Hf Hf Hf Hf Hf Hf Hf O O O O O Hf O O O Hf O O Hf O O O O O O O O O O O O O Hf O O Hf O O O O O Hf O O O O O O Sn Sn O O O O O O O O O O Dy Sn O Dy Sn O Dy O Dy", "tags": "0000011001100101111111111000100010000001101111100111010010010100111111102211121211121211122221211111122122122111212211122212221222112222111221121111111111111111111111", "positions_angstrom": [[9.438, 1.567, 7.214], [3.667, 6.087, 7.373], [10.252, 8.343, 5.593], [7.912, 2.169, 7.367], [0.241, 3.894, 8.495], [1.666, 6.666, 11.489], [5.522, 2.088, 13.737], [0.986, 3.529, 7.121], [6.335, 0.138, 7.128], [7.119, 4.916, 10.159], [5.454, 7.757, 16.446], [3.45, 8.221, 8.896], [4.907, 9.695, 5.236], [1.204, 1.927, 10.859], [9.073, 8.654, 8.092], [9.882, 4.228, 14.043], [0.81, 4.829, 13.584], [5.864, 1.741, 9.014], [1.159, 5.805, 10.218], [5.812, 6.459, 11.847], [3.204, 6.43, 11.836], [6.338, 6.31, 10.324], [8.341, 3.604, 13.959], [0.776, 6.282, 12.848], [10.364, 5.079, 9.537], [6.342, 1.71, 7.483], [2.511, 9.424, 8.306], [1.383, 8.343, 5.797], [1.426, 8.258, 11.3], [2.467, 2.821, 7.244], [5.47, 8.047, 7.177], [5.261, 2.635, 6.667], [7.712, 2.41, 10.733], [9.355, 0.16, 6.433], [1.267, 4.969, 6.447], [10.402, 2.577, 6.358], [9.43, 6.233, 8.833], [3.481, 10.419, 5.648], [10.253, 1.352, 8.608], [1.813, 10.364, 9.384], [5.097, 6.279, 9.332], [2.72, 5.62, 6.127], [4.534, 2.866, 12.719], [9.569, 4.334, 10.747], [6.102, 0.358, 11.328], [4.399, 4.443, 13.043], [1.574, 2.19, 12.418], [7.583, 8.795, 5.848], [6.082, 9.27, 6.313], [6.201, 1.781, 10.573], [4.498, 6.036, 12.723], [8.795, 7.63, 9.314], [2.229, 6.995, 5.363], [10.207, 10.387, 10.891], [9.071, 9.065, 6.504], [2.196, 9.582, 5.078], [0.675, 1.362, 13.514], [1.453, 8.596, 7.403], [3.56, 4.339, 5.46], [7.236, 7.514, 9.714], [3.37, 10.364, 7.288], [9.443, 7.966, 10.752], [4.518, 7.212, 8.185], [3.714, 2.834, 6.147], [10.23, 9.054, 13.134], [1.437, 5.044, 15.047], [10.461, 8.92, 11.539], [8.03, 3.957, 11.066], [3.146, 1.986, 12.751], [0.592, 0.801, 9.876], [5.126, 2.817, 11.21], [3.457, 1.497, 5.217], [0.343, 9.853, 21.896], [3.848, 2.079, 22.104], [9.572, 2.332, 16.487], [0.844, 0.676, 18.012], [9.202, 0.671, 19.724], [7.346, 0.607, 23.484], [5.655, 6.027, 20.03], [7.342, 9.853, 21.897], [4.632, 4.508, 15.957], [9.498, 6.771, 16.404], [2.118, 3.49, 20.29], [5.594, 7.014, 23.915], [7.365, 4.844, 19.724], [3.846, 0.606, 23.483], [8.919, 2.174, 18.358], [7.377, 10.1, 19.761], [2.192, 7.383, 18.501], [2.094, 8.444, 22.38], [9.095, 3.198, 22.4], [9.093, 4.572, 23.869], [2.096, 1.757, 23.92], [8.932, 7.487, 18.22], [5.595, 8.444, 22.38], [0.416, 9.984, 19.674], [2.15, 2.206, 18.656], [5.56, 2.171, 18.685], [5.564, 7.525, 18.525], [3.903, 4.92, 19.877], [3.822, 10.13, 19.797], [7.344, 5.864, 23.494], [3.844, 5.864, 23.494], [5.595, 8.751, 20.211], [9.094, 7.013, 23.915], [5.593, 9.818, 23.847], [2.218, 9.538, 15.485], [2.092, 4.572, 23.869], [5.596, 3.196, 22.401], [2.014, 2.924, 16.611], [7.134, 6.178, 17.948], [5.586, 0.764, 20.12], [0.344, 5.863, 23.493], [3.901, 6.156, 18.212], [3.843, 4.604, 21.915], [0.346, 0.607, 23.483], [1.214, 5.494, 17.809], [2.1, 0.731, 20.14], [0.37, 8.395, 18.133], [0.344, 4.605, 21.913], [5.594, 4.572, 23.868], [7.345, 4.606, 21.914], [2.062, 8.694, 20.189], [0.345, 2.082, 22.104], [9.098, 9.816, 23.848], [2.093, 7.013, 23.913], [3.875, 1.04, 18.246], [3.845, 7.327, 22.098], [0.344, 7.327, 22.096], [9.095, 8.443, 22.38], [2.49, 7.107, 16.261], [8.976, 3.501, 20.264], [2.097, 3.196, 22.4], [9.096, 1.756, 23.922], [7.344, 7.327, 22.097], [7.347, 2.082, 22.105], [3.846, 3.548, 18.406], [4.512, 9.646, 13.996], [0.437, 4.772, 19.824], [5.598, 1.756, 23.922], [2.096, 9.819, 23.848], [2.106, 6.048, 20.082], [9.122, 8.68, 20.154], [3.84, 9.852, 21.895], [3.789, 8.719, 18.318], [9.318, 0.281, 13.854], [5.954, 0.198, 13.306], [7.328, 8.724, 18.273], [7.61, 9.824, 13.766], [7.281, 3.481, 18.248], [4.608, 6.768, 14.153], [10.011, 10.082, 15.562], [5.628, 3.485, 20.263], [7.176, 0.981, 18.191], [1.454, 3.804, 12.56], [7.777, 4.282, 15.291], [8.381, 2.018, 13.728], [0.484, 8.136, 15.367], [3.891, 8.367, 15.369], [7.703, 4.274, 12.622], [10.135, 4.455, 16.402], [2.865, 4.861, 16.613], [9.244, 5.92, 19.442], [1.168, 0.99, 15.873], [0.231, 3.278, 18.531], [6.23, 5.752, 15.767]]}, "structure_after_r2SCAN": {"cell_angstrom": [10.5, 10.5, 29.0], "elements": "Si O O O O Si O Si O O O O O O O O Si O O O O Si Si O Si Si Si Si O O O O O O O O O Si O O O Si Si O O O Si O Si Si Si Si O O Si O O O O O O O Si Si O O Si Si O Si O O O O O O O Hf O O O O O O Hf Hf Hf Hf Hf Hf Hf O O Hf Hf Hf Hf Hf Hf Hf Hf Hf Hf O O O O O Hf O O O Hf O O Hf O O O O O O O O O O O O O Hf O O Hf O O O O O Hf O O O O O O Sn Sn O O O O O O O O O O Dy Sn O Dy Sn O Dy O Dy", "tags": "0000011001100101111111111000100010000001101111100111010010010100111111102211121211121211122221211111122122122111212211122212221222112222111221121111111111111111111111", "positions_angstrom": [[9.438, 1.567, 7.214], [3.667, 6.087, 7.373], [10.252, 8.343, 5.593], [7.912, 2.169, 7.367], [0.241, 3.894, 8.495], [1.722, 6.731, 11.397], [5.605, 2.249, 13.733], [0.986, 3.529, 7.121], [6.335, 0.138, 7.128], [7.173, 4.965, 10.169], [5.63, 7.97, 16.361], [3.45, 8.221, 8.896], [4.907, 9.695, 5.236], [1.274, 1.99, 10.801], [9.073, 8.654, 8.092], [10.02, 4.304, 14.021], [0.918, 4.936, 13.517], [5.877, 1.782, 9.012], [1.22, 5.848, 10.132], [5.86, 6.521, 11.836], [3.257, 6.512, 11.765], [6.368, 6.344, 10.316], [8.469, 3.708, 13.979], [0.818, 6.357, 12.738], [10.4, 5.104, 9.523], [6.342, 1.71, 7.483], [2.511, 9.424, 8.306], [1.383, 8.343, 5.797], [1.469, 8.319, 11.202], [2.467, 2.821, 7.244], [5.47, 8.047, 7.177], [5.261, 2.635, 6.667], [7.766, 2.474, 10.719], [9.355, 0.16, 6.433], [1.267, 4.969, 6.447], [10.402, 2.577, 6.358], [9.43, 6.233, 8.833], [3.481, 10.419, 5.648], [10.253, 1.352, 8.608], [1.825, 10.387, 9.368], [5.131, 6.289, 9.32], [2.72, 5.62, 6.127], [4.609, 2.999, 12.702], [9.635, 4.381, 10.76], [6.106, 0.476, 11.33], [4.416, 4.564, 13.044], [1.672, 2.286, 12.346], [7.583, 8.795, 5.848], [6.082, 9.27, 6.313], [6.24, 1.882, 10.561], [4.527, 6.152, 12.703], [8.819, 7.642, 9.321], [2.229, 6.995, 5.363], [10.248, 10.447, 10.904], [9.071, 9.065, 6.504], [2.196, 9.582, 5.078], [0.772, 1.46, 13.438], [1.453, 8.596, 7.403], [3.56, 4.339, 5.46], [7.261, 7.552, 9.717], [3.37, 10.364, 7.288], [9.479, 8.01, 10.747], [4.518, 7.212, 8.185], [3.714, 2.834, 6.147], [10.352, 9.118, 13.124], [1.583, 5.226, 14.954], [10.512, 8.965, 11.522], [8.092, 4.015, 11.077], [3.241, 2.089, 12.69], [0.625, 0.842, 9.867], [5.215, 2.969, 11.197], [3.457, 1.497, 5.217], [0.534, 10.1, 21.806], [4.038, 2.327, 22.015], [9.756, 2.517, 16.421], [1.01, 0.886, 17.944], [9.385, 0.894, 19.66], [7.537, 0.854, 23.395], [5.84, 6.263, 19.948], [7.532, 10.1, 21.808], [4.816, 4.716, 15.892], [9.676, 6.938, 16.348], [2.307, 3.728, 20.195], [5.784, 7.261, 23.826], [7.545, 5.065, 19.639], [4.036, 0.853, 23.394], [9.102, 2.385, 18.299], [7.556, 10.323, 19.672], [2.373, 7.606, 18.418], [2.285, 8.692, 22.291], [9.286, 3.445, 22.311], [9.283, 4.819, 23.78], [2.286, 2.004, 23.83], [9.107, 7.698, 18.139], [5.785, 8.691, 22.291], [0.594, 10.2, 19.592], [2.33, 2.43, 18.579], [5.746, 2.392, 18.592], [5.748, 7.75, 18.442], [4.088, 5.152, 19.792], [4.004, 10.361, 19.706], [7.534, 6.111, 23.405], [4.034, 6.111, 23.405], [5.777, 8.99, 20.116], [9.284, 7.26, 23.826], [5.784, 10.065, 23.758], [2.357, 9.736, 15.457], [2.283, 4.819, 23.78], [5.786, 3.443, 22.312], [2.175, 3.139, 16.52], [7.304, 6.398, 17.86], [5.768, 1.002, 20.033], [0.534, 6.11, 23.404], [4.083, 6.38, 18.129], [4.033, 4.851, 21.826], [0.536, 0.854, 23.394], [1.421, 5.683, 17.744], [2.281, 0.971, 20.054], [0.548, 8.597, 18.03], [0.534, 4.852, 21.824], [5.785, 4.819, 23.779], [7.535, 4.853, 21.825], [2.249, 8.931, 20.09], [0.535, 2.329, 22.015], [9.288, 10.064, 23.759], [2.284, 7.26, 23.824], [4.055, 1.265, 18.161], [4.035, 7.575, 22.009], [0.534, 7.574, 22.007], [9.285, 8.69, 22.291], [2.64, 7.293, 16.191], [9.16, 3.73, 20.18], [2.287, 3.443, 22.311], [9.286, 2.003, 23.833], [7.535, 7.574, 22.008], [7.537, 2.329, 22.016], [4.015, 3.778, 18.31], [4.663, 9.836, 13.996], [0.627, 5.004, 19.744], [5.788, 2.003, 23.833], [2.286, 10.066, 23.759], [2.286, 6.291, 20.008], [9.309, 8.903, 20.055], [4.03, 10.099, 21.806], [3.968, 8.945, 18.219], [9.454, 0.387, 13.807], [6.1, 0.375, 13.305], [7.509, 8.945, 18.182], [7.753, 9.941, 13.642], [7.48, 3.704, 18.164], [4.647, 6.943, 14.097], [10.139, 10.242, 15.528], [5.812, 3.72, 20.163], [7.364, 1.196, 18.117], [1.547, 3.896, 12.495], [7.934, 4.463, 15.279], [8.478, 2.114, 13.77], [0.642, 8.304, 15.337], [4.028, 8.565, 15.342], [7.799, 4.341, 12.635], [10.323, 4.652, 16.357], [3.041, 5.059, 16.531], [9.43, 6.137, 19.349], [1.291, 1.187, 15.819], [0.41, 3.5, 18.451], [6.409, 5.974, 15.698]]}, "notes_on_the_results": {"known_limit": "Where our DFT code holds a lanthanide's 4f shell in the core, it uses pslibrary's PAW files with an added f projector. That projector was set by agreement with VASP, so a repeat in VASP isn't wholly independent. "}, "run_times": ["melt and quench of 2 cells with the learned potential PET-MAD, 64 runs (166 atoms): 2,540 to 7,335 s each on 4 vCPUs (AMD EPYC, Intel Xeon).", "r²SCAN relaxation in our DFT code, 127 runs (166 atoms): 110 to 2,167 s each on 16 vCPUs (AMD EPYC, Intel Xeon).", "HSE06 single point in our DFT code, 3 runs (166 atoms): 571 to 743 s each on 16 vCPUs (AMD EPYC)."]}